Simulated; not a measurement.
{"formula": "GeO2", "space_group": "P4_12_12", "property": "point defect", "of": {"defect": "interstitial O"}, "method": {"name": "HSE06 supercell at one k-point, with the atoms held where r²SCAN left them after a search in PBEsol, and corrected for its size", "program": "VASP 6.6.1, with our DFT code for the band gap and the permittivities, and pydefect 0.10.1 for the correction"}, "notes": ["Charges from +2 to −2 were calculated, in a supercell of 48 atoms whose images lie 10.0 Å apart. There, at one mean-value k-point, away from Γ, VASP relaxed 21 defect structures with PBEsol, and then, with r²SCAN, the best at each charge that the defect held. A relaxation stops, often at its first step in the second functional, once it is predicted to gain under 4 meV more in the first or 8 meV in the second, and that gain is counted. One that runs out of steps may have up to 50 meV left. The size correction (after Kumagai and Oba) uses a static permittivity of 4.7 to 5.7 by axis.", "Each charge's spin was chosen at a k-point that splits degenerate levels, and in PBEsol unless another came close there, so a higher one may be the true one. Only the nearest neighbours are listed, so longer bonds may be left out.", "The remaining notes are on the crystal's structure and ground state.", "The gap in r²SCAN is typically 20 to 30% too narrow, by our tests."], "caution": "Some of these results are doubtful; see the notes after them.", "values": {"host_band_gap_eV": 5.45, "stable_charges": [2, 1, 0, -2], "further_charges_may_be_stable": true, "transition_levels": [{"charges": "+2/+1", "above_valence_band_eV": 0.74, "below_conduction_band_eV": 4.71}, {"charges": "+1/0", "above_valence_band_eV": 1.7, "below_conduction_band_eV": 3.74}, {"charges": "0/-2", "above_valence_band_eV": 3.73, "below_conduction_band_eV": 1.72}]}, "structure": {"cell": {"a": 4.98, "c": 7.11}, "sites": [["Ge", "4a", 0.1742, 0.1742, 0], ["O", "8b", 0.1671, 0.7742, 0.4573]], "relaxed_in": "r²SCAN", "starting_structure": "a calculated one from the Materials Project"}, "ground_state": {"method": "r²SCAN", "program": "our DFT code", "energy_above_hull_meV_per_atom": 72, "magnetic_order": "none"}, "notes_on_the_results": {"notes": ["VASP then ran HSE06 on five of the defect's structures and on the perfect cell, with the atoms held. Those are the states that were stable in r²SCAN or might become so, and the hybrid hasn't tested any other charge. The valence-band top is the perfect cell's highest level, moved by r²SCAN's step from its k-point to the true top, and the gap of 5.4 eV is HSE06's by our DFT code.", "As the Fermi level rises through the gap, the defect's charge goes from +2 to +1, then 0, then −2. (+2/+1) lies 0.74 eV above the valence-band top and 4.71 eV below the conduction-band bottom. (+1/0) lies 1.70 eV above the valence-band top and 3.74 eV below the conduction-band bottom. (0/−2) lies 3.73 eV above the valence-band top and 1.72 eV below the conduction-band bottom. It takes more than one electron at once, but there the charge −1 lies 0.08 eV higher, so near that a negative U isn't shown.", "Counting from the valence-band top, the study from r²SCAN's energies, in the same gap, has (+2/+1) at 0.80 eV; (+1/0) at 1.61 eV; (0/−1) at 3.58 eV; (−1/−2) at 3.66 eV.", "At a charge of −2, it has 3 Ge at 1.85 to 1.98 Å, and 3 O atoms have moved 0.7 to 0.8 Å away from it. At a charge of 0, it has 1 O at 1.50 Å and 1 Ge at 1.79 Å. At a charge of +1, with one unpaired electron and 70% of the atoms' spin on one O, it has 1 O at 1.35 Å, and one Ge atom has moved 1.2 Å away from it. At a charge of +2, with two unpaired electrons and 92% of the atoms' spin on two O, it has 1 O at 1.24 Å, and one Ge atom has moved 1.2 Å away from it.", "At a charge of +2, HSE06 leaves a force of 2.1 eV/Å, net of any in the perfect cell, on an atom, so that state might gain up to some tenths of an eV by relaxing.", "At a charge of +2 at least one starting structure didn't settle, or rearranged the whole cell, and is left out.", "In the study in r²SCAN, the last hole at a charge of +2 is bound hardly more deeply, if at all, than one that traps itself in the perfect crystal, which gains 0.70 eV with its self-interaction avoided. So it may belong or pass to the host, and that charge may not be stable. HSE06 often makes so wide a gap too narrow, by a few tenths of an eV or, in the widest, by over 2 eV, so levels may lie further from one edge or both than is given, and one just inside the true gap may be missed.", "The remaining notes are on the crystal's structure and ground state.", "The crystal lies 72 meV per atom above another structure of this formula, one from the Materials Project in space group P4_2/mnm."], "on_the_method": {"known_error": "This sort of defect wasn't checked systematically, but donors' levels deeper than 0.1 eV were 0.3 eV from measured ones on average, and anion vacancies' 0.5 eV."}}, "run_times": {"this_property": ["Our DFT code, r²SCAN single point (12 atoms, 64 k-points): 4 s on 4 vCPUs (AMD EPYC 9R45).", "Our DFT code, HSE06 single point (12 atoms, 32 k-points): 11 s on 16 vCPUs (AMD EPYC).", "Our DFT code, r²SCAN single point with band energies (12 atoms, 108 k-points, bands at 4 k-points): 6 s on 4 vCPUs (Intel Xeon 6975P-C).", "Our DFT code, r²SCAN DFPT Γ-point phonons, permittivity and Born charges with their ground state (12 atoms, 64 k-points, further k-points of its own for the field's response): 24 s on 16 vCPUs (AMD EPYC).", "pydefect, finite-size charge corrections, 23 runs: 2 to 3 s each on 4 vCPUs, summing to 57 s.", "Its runs, timed or not, include those on the perfect crystal, and the semilocal search for the defect's structures."]}}